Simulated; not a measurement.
{"formula": "Cu14ZnGe", "space_group": "Amm2", "property": "Bader charges", "method": {"name": "r²SCAN, with Bader's analysis of the density", "program": "our DFT code", "known_error": "In our tests on over 100 crystals, our DFT code's and VASP's mean charges of an element differed by 0.01 e in the median, and by about 0.3 e at most, in perchlorates, where our DFT code's match a calculation with all the electrons."}, "notes": ["A Bader charge is not an oxidation state: in a salt it's usually smaller, and in an alloy it also counts how the atoms share the space.", "Our own script averages the atoms' charges, and gives any maximum of the density on a bond between two like atoms of a non-metal or metalloid to those atoms.", "Electrons between the atoms, as in an electride, count as an atom's unless the density has a maximum there."], "structure": {"cell": {"a": 8.334, "b": 5.176, "c": 8.757}, "sites": [["Cu", "2a", 0, 0, 0.0005], ["Cu", "2a", 0, 0, 0.5], ["Cu", "4c", 0.2453, 0, 0.67], ["Cu", "4c", 0.2469, 0, 0.1695], ["Cu", "4d", 0, 0.2496, 0.2504], ["Cu", "4e", 0.5, 0.2493, 0.5918], ["Cu", "8f", 0.2461, 0.249, 0.921], ["Zn", "2b", 0.5, 0, 0.8416], ["Ge", "2b", 0.5, 0, 0.3423]], "relaxed_in": "r²SCAN", "starting_structure": "a calculated one from the Alexandria database"}, "values": {"mean_charges_e": {"Cu": -0.01, "Zn": 0.24, "Ge": -0.11}, "mean_basin_volumes_Å3": {"Cu": 11.6, "Zn": 11.4, "Ge": 14.5}}, "ground_state": {"method": "r²SCAN", "program": "our DFT code", "energy_above_hull_meV_per_atom": 25, "magnetic_order": "none"}, "run_times": {"this_property": ["Our DFT code, r²SCAN single point with Bader charges (16 atoms, 1,152 k-points): 44 s on 16 vCPUs (AMD EPYC)."]}}